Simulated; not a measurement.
{"formula": "Ti2Zn3", "space_group": "I4/mmm", "property": "altermagnetism and spin splitting", "method": {"name": "r²SCAN", "program": "dft", "known_error": "Its classing of a given order agreed with a second analysis for all 137 antiferromagnets in our tests, so it is as sure as the calculated order and structure."}, "notes": ["The remaining notes are on the crystal's structure and ground state.", "r²SCAN can give a metal moments that are too large, or that the real one lacks, and can choose the wrong order."], "structure": {"cell": {"a": 2.821, "c": 18.893}, "sites": [["Ti", "4e", 0, 0, 0.3977], ["Zn", "2a", 0, 0, 0], ["Zn", "4e", 0, 0, 0.2045]], "relaxed_in": "r²SCAN", "starting_structure": "a calculated one from the Alexandria database"}, "values": {"is_altermagnet": false, "largest_spin_moment_within_a_sphere_μB": 0.76}, "ground_state": {"method": "r²SCAN", "program": "dft", "energy_above_hull_meV_per_atom": 34, "magnetic_order": "antiferromagnetic"}, "notes_on_the_results": {"notes": ["In the calculated order, spins are parallel out to 5.64 Å, and opposed in all of the Ti–Ti pairs at 5.93 Å and in none at 6.31 Å. The real crystal's pattern can be another.", "It isn't an altermagnet, since a translation takes one spin's atoms to the other's, which makes the two spins' bands the same at every k-point. None of the orders that were searched is one."]}}